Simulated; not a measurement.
{"formula": "Bi12TiO20", "space_group": "I23", "property": "each d shell's own U and V, and the gap and moments with them", "method": {"name": "linear response for U and V, starting from the crystal as relaxed in r²SCAN", "program": "dft", "settings": {"element": "Ti"}, "run_in": "PBEsol+U+V", "as_run": ["The DFT code calculated U and V by linear response in PBEsol, without spin and with no atom moved, and repeated that until they were self-consistent."], "by_quantity": ["band gap: PBEsol with its own U and V"], "in_general": "U, the repulsion within a d shell, and V, that with the ligands' p shells, come from their occupations' response to shifted levels, self-consistently in PBEsol, on the ground state's structure and magnetic order. A U belongs to its functional and orbitals, here the 2+ ions'. Gaps missed measured ones by 0.7 eV on average. A 3d oxide's valence top can be falsely O p, as in LiCoO₂. The DFT code calculates the states, their responses and each U and V. Our own scripts take means, gaps and orbitals' shares from its outputs, and the middle of any V that it gives only as a range.", "caveats": ["U and V are calculated, but the orbitals on which they act were chosen here partly for giving gaps nearer to some measured ones, perhaps including this crystal's."]}, "notes": ["The DFT code calculated U and V by linear response in PBEsol, without spin and with no atom moved, and repeated that until they were self-consistent."], "structure": {"cell": {"a": 10.217}, "sites": [["Bi", "24f", 0.0159, 0.1769, 0.3189], ["Ti", "2a", 0, 0, 0], ["O", "8c", 0.1932, 0.1932, 0.1932], ["O", "8c", 0.3967, 0.3967, 0.3967], ["O", "24f", 0.0125, 0.3667, 0.7478]], "relaxed_in": "r²SCAN", "starting_structure": "a calculated one from the Materials Project"}, "values": {"mean_U_by_linear_response_in_eV": 5.67, "mean_V_to_the_ligands_by_linear_response_in_eV": 1.43, "band_gap_by_PBEsol+U+V_in_eV": 2.37, "largest_moment_of_an_atom_by_PBEsol+U+V_in_μB": 0, "d_share_of_the_valence-band_top_by_PBEsol+U+V_in_%": 0}, "notes_on_the_results": {"notes": ["U: Ti 5.67 eV. V: Ti–O 1.43 eV at 1.83 Å.", "Raising the d levels of one Ti atom drives electrons out of its shell at 0.355 per eV with the potential held, and at 0.128 once the other electrons have responded. U is roughly the difference of those two rates' reciprocals.", "Occupations of the natural d orbitals, out of 1: Ti, 2.15 electrons, 0.25 × 3, 0.16 × 2 of each spin.", "Band gap: U and V give 2.37 eV, the same U alone gives 2.38 eV, and plain PBEsol gives 2.37 eV.", "Within 0.3 eV of the k-mesh's band edges, the valence band is 78% O p and 22% other orbitals, and the conduction band 10% O p and 89% other orbitals. Here d is counted on the 2+ ions' orbitals, and the other orbitals are all the rest, such as s bands and the other cations' empty shells."]}, "run_times": {"this_calculation": ["PBEsol+U+V self-consistent Hubbard parameters by DFPT with ground states and bands (33 atoms, 2×2×2 k-mesh, 2×2×2 q-mesh): 13 min on 32 vCPUs (Intel Xeon)."]}}